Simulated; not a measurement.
{"formula": "Be2Si2As3P", "space_group": "C2", "property": "Seebeck coefficient against doping and temperature", "of": {"carriers": "holes"}, "method": {"name": "Boltzmann equation at a constant relaxation time, on HSE06's bands with spin–orbit coupling, as our own script fitted them to its levels and r²SCAN's", "program": "The DFT code and BoltzTraP2 26.3.1"}, "notes": ["BoltzTraP2 interpolated the bands from 609 k-points that symmetry leaves distinct, and misses further points near the edges by about 1 meV.", "Each mass is that of one parabolic band with as many holes and the same conductivity or Seebeck coefficient.", "The values without an axis are for grains of all orientations side by side. In so low a symmetry the axes are the conductivity's principal ones, which are found anew at each doping and temperature.", "While one sign of carrier conducts, the coefficient depends on how the relaxation time changes with energy, and not on its length. The second set of values has scattering in proportion to the density of states, which in doped crystals missed measurements by more, nearly always falling short, and sometimes had the wrong sign.", "Doping only moves the Fermi level in the static crystal's bands, which is crude at 10²¹ per cm³. Phonon drag and polarons are left out, and whether the crystal can be so doped or so heated isn't calculated.", "The remaining notes are on the crystal's structure and ground state.", "The gap in r²SCAN is typically 20 to 30% too narrow, by our tests."], "caution": "Some of these results are doubtful; see the notes after them.", "structure": {"cell": {"a": 11.766, "b": 5.283, "c": 5.275, "beta": 116.52}, "sites": [["Be", "4c", 0.1219, 0, 0.8638], ["Si", "4c", 0.1232, 0.5138, 0.379], ["As", "2a", 0, 0.2419, 0], ["As", "4c", 0.25, 0.2577, 0.7682], ["P", "2b", 0, 0.7697, 0.5]], "relaxed_in": "r²SCAN", "starting_structure": "a calculated one from the Open Quantum Materials Database"}, "values": {"net_doping_per_cm3": [1e+18, 1e+19, 1e+20, 1e+21], "seebeck_coefficient_microvolt_per_K": {"300 K": [450, 262, 116, 41], "600 K": [575, 380, 202, 78], "900 K": [647, 450, 262, 110]}, "seebeck_coefficient_with_scattering_by_density_of_states_microvolt_per_K": {"300 K": [348, 172, 59, 23], "600 K": [477, 284, 124, 43], "900 K": [553, 357, 179, 62]}, "seebeck_coefficient_by_axis_microvolt_per_K": {"best conducting": {"300 K": [436, 251, 112, 40], "600 K": [567, 372, 196, 75], "900 K": [640, 443, 255, 107]}, "second": {"300 K": [453, 264, 116, 41], "600 K": [576, 380, 202, 78], "900 K": [648, 450, 262, 111]}, "third": {"300 K": [471, 279, 122, 43], "600 K": [588, 391, 210, 81], "900 K": [657, 460, 269, 114]}}, "conductivity_over_relaxation_time_1e18_per_ohm_m_s": {"300 K": [0.068, 0.67, 6.2, 57], "600 K": [0.063, 0.62, 6.1, 57], "900 K": [0.06, 0.6, 5.9, 56]}, "conductivity_over_relaxation_time_by_axis_1e18_per_ohm_m_s": {"best conducting": {"300 K": [0.09, 0.86, 7.5, 63], "600 K": [0.076, 0.75, 7.1, 63], "900 K": [0.07, 0.7, 6.8, 61]}, "second": {"300 K": [0.067, 0.66, 6.2, 57], "600 K": [0.062, 0.62, 6.0, 57], "900 K": [0.06, 0.6, 5.9, 56]}, "third": {"300 K": [0.047, 0.49, 5.0, 52], "600 K": [0.05, 0.5, 5.0, 51], "900 K": [0.05, 0.5, 5.0, 50]}}, "undoped_seebeck_coefficient_microvolt_per_K": {"900 K": -16}, "undoped_seebeck_coefficient_with_scattering_by_density_of_states_microvolt_per_K": {"900 K": -132}, "undoped_seebeck_coefficient_by_axis_microvolt_per_K": {"best conducting": {"900 K": -11}, "second": {"900 K": 47}, "third": {"900 K": -85}}, "undoped_conductivity_over_relaxation_time_1e18_per_ohm_m_s": {"900 K": 0.00056}, "undoped_conductivity_over_relaxation_time_by_axis_1e18_per_ohm_m_s": {"best conducting": {"900 K": 0.00064}, "second": {"900 K": 0.00052}, "third": {"900 K": 0.00051}}, "undoped_carriers_of_each_sign_per_cm3": {"900 K": 4600000000000000.0}, "fermi_level_below_the_valence_band_top_eV": {"300 K": [-0.06, 0.01, 0.1, 0.34], "600 K": [-0.19, -0.07, 0.07, 0.34], "900 K": [-0.35, -0.17, 0.02, 0.32]}, "conductivity_mass_in_electron_masses": {"300 K": [0.41, 0.42, 0.45, 0.49], "600 K": [0.45, 0.45, 0.47, 0.5], "900 K": [0.47, 0.47, 0.48, 0.5]}, "seebeck_mass_in_electron_masses": {"300 K": [0.71, 0.75, 0.93, 1.4], "600 K": [0.94, 0.96, 1.1, 1.4], "900 K": [1.1, 1.1, 1.2, 1.4]}, "highest_power_factor_over_relaxation_time_1e10_W_per_m_K2_s": {"300 K": 10, "600 K": 35, "900 K": 68}, "doping_at_that_power_factor_per_cm3": {"300 K": 7e+20, "600 K": 7e+20, "900 K": 1e+21}, "seebeck_coefficient_at_that_power_factor_microvolt_per_K": {"300 K": 49, "600 K": 91, "900 K": 112}, "with_a_coefficient_of_at_least_100_microvolt_per_K": {"highest_power_factor_over_relaxation_time_1e10_W_per_m_K2_s": {"300 K": 8.8, "600 K": 35}, "doping_at_that_power_factor_per_cm3": {"300 K": 1e+20, "600 K": 6e+20}, "seebeck_coefficient_at_that_power_factor_microvolt_per_K": {"300 K": 101, "600 K": 100}}, "gap_of_these_bands_eV": 1.53}, "ground_state": {"method": "r²SCAN", "program": "dft", "energy_above_hull_meV_per_atom": 4, "magnetic_order": "none"}, "notes_on_the_results": {"notes": ["The bands are r²SCAN's, corrected by a fit to HSE06's own levels at 58 k-points. Near the edges the fit misses a point that is left out of it by about 2 meV, on average.", "The bands have a gap of 1.53 eV, against a gap of 1.19 eV in r²SCAN with spin–orbit coupling.", "Within 0.3 eV of their top, the valence bands have maxima at Γ (one valley), at Γ (one valley, 0.03 eV lower) and at Γ (one valley, 0.27 eV lower).", "The undoped values hang on the gap, and the coefficient above all on the assumption that electrons and holes have the same relaxation time. At 900 K they hold only for a perfect crystal, since a real one's defects can outnumber so few carriers. At 300 and 600 K the gap is too wide for the sums to give them.", "The highest power factor is sought among the dopings of 10¹⁷ to 10²¹ per cm³ that give the coefficient the carriers' own sign, and leave the Fermi level within 0.5 eV of the gap. At 300 and 600 K its coefficient is under 100 μV/K in size, so the carriers' own conduction of heat would leave a poor thermoelectric."], "on_the_method": {"known_error": "In our only tests with gaps over 1 eV in r²SCAN, on three oxides and TiCoSb, whose gaps reach 2.2 eV, it fell short of all 14 measured coefficients, typically by a third."}}, "run_times": {"this_property": ["r²SCAN+SOC single point with band energies, 9 runs (8 atoms, 60 k-points): from 8 s (bands at 11 k-points) to 24 s (bands at 133 k-points) on 16 vCPUs (AMD EPYC), summing to 2.5 min.", "Gaussian-process model of a hybrid's correction to the bands, 3 runs: 2 to 3 s each on 4 vCPUs, summing to 7 s.", "HSE06+SOC single point with band energies, 2 runs (8 atoms, 50 k-points, light settings): 2.0 min (bands at 18 k-points) and 2.3 min (bands at 22 k-points) on 16 vCPUs (AMD EPYC).", "BoltzTraP2, band interpolation and Boltzmann transport (8 atoms, 14 bands, 609 irreducible k-points): 29 s on 4 vCPUs (Intel Xeon).", "BoltzTraP2, band interpolation and search for valleys (8 atoms, 14 bands, 609 irreducible k-points): 34 s on 4 vCPUs (Intel Xeon).", "Together these used 1.9 vCPU-hours."]}}